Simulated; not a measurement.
{"material": "amorphous Ge₁₉In₁₆As₅Se₆₀", "nominal_atomic_percent": {"As": 5.0, "Ge": 19.0, "In": 16.0, "Se": 60.0}, "how_its_cells_were_made": "A learned potential (a NEP) cooled 6 melts of about 100 atoms (starting temperature 1200 K) at 0.7 K/ps, under 0.3 GPa, and another, PET-MAD, annealed them. VASP, in r²SCAN+rVV10 without spin, then relaxed each glass's atoms and volume at 0 K. The melts were cooled under a load, which was chosen to bring six trial glasses near their measured densities. So fast a quench leaves more disorder than a real glass has, and the composition may really crystallise or unmix.", "cell": "Number 5 of 6. One cell's values scatter about the glass's.", "atoms_in_the_cell": {"As": 5, "Ge": 19, "In": 15, "Se": 59}, "structure": {"method": "A learned potential's quench, last relaxed in r²SCAN+rVV10 by our DFT code.", "cubic_cell_side_angstrom": 14.046, "positions_angstrom": {"As": [[6.0, 13.91, 7.72], [1.56, 11.33, 7.19], [11.93, 4.71, 8.91], [9.41, 6.38, 11.54], [4.07, 13.55, 0.25]], "Ge": [[8.69, 7.95, 7.03], [3.66, 6.23, 13.35], [13.09, 8.69, 4.2], [2.3, 4.52, 9.99], [1.95, 0.44, 5.43], [6.61, 11.82, 1.53], [0.17, 8.88, 1.13], [1.99, 7.06, 6.92], [9.77, 2.26, 7.52], [11.25, 4.55, 13.53], [4.78, 3.47, 12.83], [10.28, 2.31, 1.86], [11.56, 12.74, 12.73], [2.5, 6.94, 2.6], [6.49, 5.62, 6.91], [8.87, 10.17, 11.89], [1.99, 2.04, 3.34], [12.63, 13.98, 4.27], [0.24, 11.58, 10.37]], "In": [[3.08, 10.43, 12.83], [9.11, 13.12, 9.49], [6.29, 6.77, 3.73], [2.55, 8.22, 10.06], [11.55, 1.81, 10.83], [7.15, 10.32, 4.55], [8.32, 14.04, 4.0], [10.35, 11.47, 2.03], [4.69, 2.93, 6.11], [0.16, 2.88, 6.96], [6.34, 3.2, 2.12], [0.65, 13.17, 0.99], [5.68, 11.73, 10.62], [12.56, 8.78, 7.97], [13.33, 5.09, 3.28]], "Se": [[0.8, 9.69, 11.72], [5.64, 5.63, 12.19], [12.31, 11.04, 9.32], [9.85, 3.61, 9.78], [8.93, 4.49, 13.03], [11.76, 3.89, 6.62], [5.6, 11.57, 8.05], [7.26, 11.65, 12.72], [10.99, 4.81, 1.91], [3.67, 8.16, 0.66], [8.46, 2.59, 3.73], [0.41, 6.33, 1.24], [12.48, 6.67, 5.15], [3.67, 2.66, 10.95], [13.68, 3.07, 9.62], [6.82, 0.34, 9.96], [8.41, 6.11, 5.45], [1.26, 4.06, 4.75], [4.56, 1.91, 3.68], [13.75, 0.25, 6.45], [2.21, 1.03, 0.25], [2.99, 9.38, 7.59], [6.12, 12.64, 4.06], [4.6, 5.49, 5.44], [5.07, 8.86, 4.41], [13.69, 13.38, 11.85], [6.9, 5.64, 1.61], [8.22, 13.84, 6.81], [11.87, 9.08, 2.18], [12.57, 2.68, 13.17], [11.17, 0.39, 8.53], [0.3, 12.58, 3.51], [3.64, 12.95, 11.93], [3.16, 12.44, 5.77], [6.24, 1.9, 13.85], [2.7, 1.83, 7.42], [0.24, 7.05, 8.78], [11.78, 6.44, 12.2], [8.33, 8.09, 12.88], [1.34, 9.1, 3.42], [12.06, 13.35, 0.92], [2.07, 12.55, 9.24], [3.31, 4.25, 0.56], [10.98, 10.48, 13.05], [6.65, 7.58, 8.22], [8.21, 9.89, 2.12], [4.74, 9.18, 11.29], [8.95, 10.5, 9.57], [10.44, 7.32, 8.48], [12.82, 10.26, 5.87], [9.81, 0.08, 12.0], [1.8, 6.22, 11.86], [12.29, 2.11, 3.41], [2.82, 11.55, 1.16], [9.17, 10.02, 6.11], [10.65, 12.66, 4.53], [3.72, 6.22, 8.66], [6.57, 3.47, 7.84], [8.54, 13.44, 1.35]]}}, "density": {"method": "The volume that VASP's r²SCAN+rVV10 gave after the learned potential's quench.", "known_error": "It was about 4% under the measured density in 32 chalcogenide glasses and films.", "g_per_cm3": 4.88}, "thermal_conductivity": {"method": "Calculated by the harmonic theory of Allen and Feldman, in r²SCAN+rVV10 without spin, by our plane-wave PAW DFT code. That relaxed the cell's atoms again at its volume, to 0.003 eV/Å, and found its force constants by perturbation theory, at 300 eV and Γ. They were interpolated to 4×4×4 wavevectors, with the long-ranged forces of the Born charges. A mode's diffusivity sums its couplings to the others by the heat flux, and we gave that sum's delta function a Gaussian's standard deviation of 0.43 meV, which is four spacings of the lower half of the modes. The modes have Bose–Einstein statistics, and the structure is frozen at every temperature. Anharmonicity, the long free paths of sound waves, any electrons' heat and a film's interfaces are left out.", "known_error": "It usually reads low, and it failed its check on changes. For about 35 chalcogenide glasses and films at room temperature, it gave a median of about 0.75 of the measured value, and 0.6 to 1.15 for eight in ten. Most bulk selenides read about 0.7, as did Ge₂Sb₂Te₅, the best-measured film, while one laboratory's films and two Te-rich glasses mostly read high. It followed the changes among bulk Ge–Ga–Se glasses, but among like tellurides it did worse than assuming none. Other temperatures are unchecked, and many such glasses soften or crystallise below 600 K.", "at_300_k_w_per_m_k": 0.177, "along_x_y_and_z_at_300_k_w_per_m_k": [0.169, 0.183, 0.181], "by_temperature_w_per_m_k": {"100 K": 0.157, "150 K": 0.168, "200 K": 0.173, "250 K": 0.176, "300 K": 0.177, "400 K": 0.179, "500 K": 0.179, "600 K": 0.18}}, "dielectric_response": {"method": "Perturbation theory in r²SCAN+rVV10 by our DFT code, on one shifted k-point, with the ions' part from the harmonic modes at Γ. One soft mode can dominate that part in a cell.", "known_error": "These weren't checked against measurements, and defect levels in a quenched cell's gap can inflate them. In 99 chalcogenide cells the electronic constant was a median 6% above that of a method in VASP, and the static one 9%. In this cell, the program warned that the k-points may be too few for this response.", "electronic_dielectric_constant": 8.18, "static_dielectric_constant": 15.5, "mean_born_charges_e": {"As": 2.12, "Ge": 2.36, "In": 3.1, "Se": -1.73}}, "run_times": ["r²SCAN+rVV10 relaxation, perturbation theory with a field and Allen–Feldman sums in our DFT code (98 atoms): 902 s on 16 vCPUs (AMD EPYC)."]}